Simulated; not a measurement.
{"formula": "TlGa2PaCl8", "space_group": "P2/m", "property": "effective masses", "method": {"name": "r²SCAN+rVV10 without spin–orbit coupling or phonons, as the bare bands' conductivity masses, averaged over each edge's carriers at 300 K", "program": "The DFT code and BoltzTraP2 26.3.1"}, "notes": ["A carrier's mass is the harmonic mean over directions.", "The distance to the next band is the least at one k-point, among the states within 0.1 eV of the edge.", "A density-of-states mass gives the effective density of states at 300 K, and can lie under the conductivity mass where a band isn't parabolic.", "Values are capped at 50 mₑ. A heavier mass is only rough, and the interpolation's noise can make it far too light.", "In reality an actinide's 5f bands are much changed by spin–orbit coupling and by correlation, which are left out, so the figures for any edge that is made of them are only a rough guide.", "Coordinates of k are in the reciprocal axes of the conventional cell.", "The remaining notes are on the crystal's structure and ground state.", "Few compounds of Pa have been made, so a missing competing phase is likelier than usual.", "Where empty 5f levels set the gap, that in r²SCAN+rVV10 can be far narrower than a hybrid functional's, and we haven't tested it against measurement.", "With spin–orbit coupling a gap in r²SCAN+rVV10 is usually too narrow, so it needn't be nearer the real one than the gap without."], "caution": "Some of these results are doubtful; see the notes after them.", "values": {"electron_mass_mₑ": "over 50", "electron_masses_by_direction_mₑ": {"at 2° from c": "over 50", "at 2° from the normal to the bc plane": "over 50", "along b": "over 50"}, "electron_mass_within_layers_mₑ": "over 50", "electron_density_of_states_mass_mₑ": 25, "effective_density_of_conduction_states_at_300_K_per_cm3": 3.1e+21, "conduction_bottom_at": "zone-boundary point k = (0.5, 0, −0.5)", "distance_to_the_next_conduction_band_eV": 0.19, "hole_mass_mₑ": 6.0, "hole_masses_by_direction_mₑ": {"at 6° from the normal to the bc plane": 3.9, "along b": 5.5, "at 6° from c": 16}, "hole_mass_within_layers_mₑ": 4.9, "hole_density_of_states_mass_mₑ": 8.4, "effective_density_of_valence_states_at_300_K_per_cm3": 6.1e+20, "valence_top_at": "near k = (0.34, 0, −0.25)", "distance_to_the_next_valence_band_eV": 0.31}, "structure": {"cell": {"a": 7.187, "b": 9.231, "c": 5.884, "beta": 108.24}, "sites": [["Tl", "1a", 0, 0, 0], ["Ga", "2l", 0.5, 0.2094, 0.5], ["Pa", "1b", 0, 0.5, 0], ["Cl", "2m", 0.2689, 0, 0.5448], ["Cl", "2n", 0.2136, 0.5, 0.4314], ["Cl", "4o", 0.2262, 0.2964, 0.9412]], "relaxed_in": "r²SCAN+rVV10", "starting_structure": "a calculated one from the Alexandria database"}, "ground_state": {"method": "r²SCAN+rVV10", "program": "dft", "energy_above_hull_meV_per_atom": 136, "magnetic_order": "none"}, "notes_on_the_results": {"notes": ["Electrons, whose edge lies at the zone-boundary point k = (0.5, 0, −0.5): 110 mₑ at 2° from c, 2000 at 2° from the normal to the bc plane and 5100 along b, with a harmonic mean of 310. Within the layers the mass runs from 380 mₑ along [101] to 5100 along b, with a harmonic mean of 710. Their density-of-states mass, with all bands and valleys, is 24.8 mₑ. At the edge's own wavevector, the next band lies 0.28 eV higher. Among the states within 0.1 eV of the edge, that vertical distance falls to about 0.19 eV.", "The valence band comes within 0.02 eV of its top at the zone-boundary point k = (0.5, 0, −0.5) too.", "The gap of these bands, 1.18 eV, is well under HSE06's with spin–orbit coupling, 1.97, so their edges may be other states than the real ones, or have other shapes.", "The remaining notes are on the crystal's structure and ground state.", "The crystal's relaxation moved far from the starting structure."], "on_the_method": {"known_error": "We have no test on bands as narrow as its electrons' and holes', whose masses depend strongly on the functional, and whose real carriers often hop as small polarons."}}, "run_times": {"this_property": ["r²SCAN+rVV10 single point with band energies, 4 runs (12 atoms, 36 k-points): from 10 s (bands at 52 k-points) to 37 s (bands at 320 k-points) on 16 vCPUs (Intel Xeon), summing to 89 s.", "r²SCAN+rVV10 single point with band energies (12 atoms, 36 k-points, bands at 1 k-point): 19 s on 4 vCPUs (Intel Xeon).", "BoltzTraP2, band interpolation and Boltzmann transport (12 atoms, 6 bands, 296 irreducible k-points): 4 s on 4 vCPUs (AMD EPYC).", "Together these used 25 vCPU-minutes."]}}